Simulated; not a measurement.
{"series": "Na in elemental metals, on the host's site", "what_changes": "the host", "about": "These values are gathered from the members' own records, and the series may have further members that aren't given here. A pair of members is compared in the methods that have both. The methods disagree on it if two put it in opposite orders, each by more than any stated margin, and it's otherwise too close to tell if one is within that margin. Signs are counted likewise. A percentage is null where the mean size is within the margin. Agreement between methods doesn't show that they're right.", "quantities": [{"quantity": "the solution energy from the guest's element, with the replaced atom going to its own pure element, in eV", "methods_and_checks": [{"for": ["Al", "Ti", "Cu", "Zr", "Nb", "Mo", "Ru", "Ag", "Hf", "Ta", "W", "β-W", "Re", "Os", "Ir", "Au"], "about": "Calculated in the DFT code at 0 K, at r²SCAN's structures, which began from a learned potential's search. The other methods are single points. These solution energies haven't been checked against measurements."}, {"for": ["V", "Co", "fcc Co", "Ni", "Pd", "Pt"], "about": "The other methods are single points. These solution energies haven't been checked against measurements."}], "members": [{"member": "Al", "r²SCAN": 1.11, "PBEsol": 0.98, "RPBE": 1.01, "optB86b-vdW": 0.82}, {"member": "Ti", "r²SCAN": 2.46, "PBEsol": 2.42, "RPBE": 2.35, "optB86b-vdW": 2.36}, {"member": "V"}, {"member": "Co"}, {"member": "fcc Co"}, {"member": "Ni"}, {"member": "Cu", "r²SCAN": 1.59, "PBEsol": 1.7, "RPBE": 1.43, "optB86b-vdW": 1.45}, {"member": "Zr", "r²SCAN": 1.68, "PBEsol": 1.66, "RPBE": 1.62, "optB86b-vdW": 1.62}, {"member": "Nb", "r²SCAN": 2.99, "PBEsol": 3.07, "RPBE": 2.95, "optB86b-vdW": 2.97}, {"member": "Mo", "r²SCAN": 3.27, "PBEsol": 3.24, "RPBE": 3.25, "optB86b-vdW": 3.08}, {"member": "Ru", "r²SCAN": 3.11, "PBEsol": 3.39, "RPBE": 3.2, "optB86b-vdW": 3.16}, {"member": "Pd"}, {"member": "Ag", "r²SCAN": 0.1, "PBEsol": 0.16, "RPBE": -0.01, "optB86b-vdW": 0.05}, {"member": "Hf", "r²SCAN": 1.96, "PBEsol": 1.88, "RPBE": 1.85, "optB86b-vdW": 1.82}, {"member": "Ta", "r²SCAN": 3.45, "PBEsol": 3.52, "RPBE": 3.36, "optB86b-vdW": 3.4}, {"member": "W", "r²SCAN": 3.81, "PBEsol": 3.69, "RPBE": 3.75, "optB86b-vdW": 3.5}, {"member": "β-W", "r²SCAN": 4.33, "PBEsol": 4.37, "RPBE": 4.32, "optB86b-vdW": 4.17}, {"member": "Re", "r²SCAN": 4.04, "PBEsol": 4.25, "RPBE": 4.14, "optB86b-vdW": 4.02}, {"member": "Os", "r²SCAN": 3.6, "PBEsol": 3.85, "RPBE": 3.73, "optB86b-vdW": 3.57}, {"member": "Ir", "r²SCAN": 1.44, "PBEsol": 1.74, "RPBE": 1.63, "optB86b-vdW": 1.51}, {"member": "Pt"}, {"member": "Au", "r²SCAN": -0.84, "PBEsol": -0.58, "RPBE": -0.72, "optB86b-vdW": -0.73}]}, {"quantity": "the migration barrier of the guest and a vacancy as a pair, along the easiest direction, in eV", "methods_and_checks": [{"for": ["Al", "Ti", "Cu", "Zr", "Nb", "Mo", "Ru", "Ag", "Hf", "Ta", "W", "β-W", "Re", "Os", "Ir", "Au"], "about": "Calculated in the DFT code at 0 K, at r²SCAN's structures, which began from a learned potential's search. The other methods are single points. In metals, solutes' activation energies by vacancies were on average 6% off the measured ones, and their differences 74%. That misses our mark for the differences."}, {"for": ["V", "Co", "fcc Co", "Ni", "Pd", "Pt"], "about": "The other methods are single points. In metals, solutes' activation energies by vacancies were on average 6% off the measured ones, and their differences 74%. That misses our mark for the differences."}], "members": [{"member": "Al", "r²SCAN": 0.73, "PBEsol": 0.6, "RPBE": 0.57, "optB86b-vdW": 0.52}, {"member": "Ti", "note": "Its own record lists a doubt.", "r²SCAN": 0.69, "PBEsol": 0.69, "RPBE": 0.73, "optB86b-vdW": 0.68}, {"member": "V"}, {"member": "Co"}, {"member": "fcc Co"}, {"member": "Ni"}, {"member": "Cu", "r²SCAN": 0.8, "PBEsol": 0.83, "RPBE": 0.67, "optB86b-vdW": 0.73}, {"member": "Zr", "r²SCAN": 0.77, "PBEsol": 0.63, "RPBE": 0.73, "optB86b-vdW": 0.65}, {"member": "Nb", "r²SCAN": 0.75, "PBEsol": 0.74, "RPBE": 0.71, "optB86b-vdW": 0.72}, {"member": "Mo", "r²SCAN": 1.39, "PBEsol": 1.3, "RPBE": 1.26, "optB86b-vdW": 1.24}, {"member": "Ru", "r²SCAN": 2.22, "PBEsol": 2.32, "RPBE": 2.05, "optB86b-vdW": 2.18}, {"member": "Pd"}, {"member": "Ag", "r²SCAN": 0.58, "PBEsol": 0.68, "RPBE": 0.51, "optB86b-vdW": 0.62}, {"member": "Hf", "r²SCAN": 1.13, "PBEsol": 1.02, "RPBE": 1.02, "optB86b-vdW": 1.02}, {"member": "Ta", "r²SCAN": 0.84, "PBEsol": 0.87, "RPBE": 0.77, "optB86b-vdW": 0.85}, {"member": "W", "r²SCAN": 1.85, "PBEsol": 1.74, "RPBE": 1.65, "optB86b-vdW": 1.71}, {"member": "β-W", "r²SCAN": 3.51, "PBEsol": 3.35, "RPBE": 3.32, "optB86b-vdW": 3.27}, {"member": "Re", "r²SCAN": 1.6, "PBEsol": 1.68, "RPBE": 1.54, "optB86b-vdW": 1.62}, {"member": "Os", "r²SCAN": 3.02, "PBEsol": 3.09, "RPBE": 2.81, "optB86b-vdW": 2.93}, {"member": "Ir", "r²SCAN": 2.47, "PBEsol": 2.62, "RPBE": 2.3, "optB86b-vdW": 2.42}, {"member": "Pt"}, {"member": "Au", "r²SCAN": 0.45, "PBEsol": 0.62, "RPBE": 0.43, "optB86b-vdW": 0.51}]}, {"quantity": "the activation energy with equilibrium vacancies, in eV", "methods_and_checks": [{"for": ["Al", "Ti", "Cu", "Zr", "Nb", "Mo", "Ru", "Ag", "Hf", "Ta", "W", "β-W", "Re", "Os", "Ir", "Au"], "about": "Calculated in the DFT code at 0 K, at r²SCAN's structures, which began from a learned potential's search. The other methods are single points. In metals, solutes' activation energies by vacancies were on average 6% off the measured ones, and their differences 74%. That misses our mark for the differences."}, {"for": ["V", "Co", "fcc Co", "Ni", "Pd", "Pt"], "about": "The other methods are single points. In metals, solutes' activation energies by vacancies were on average 6% off the measured ones, and their differences 74%. That misses our mark for the differences."}], "members": [{"member": "Al", "r²SCAN": 1.32, "PBEsol": 1.22, "RPBE": 1.04, "optB86b-vdW": 1.01}, {"member": "Ti", "note": "Its own record lists a doubt.", "r²SCAN": 2.63, "PBEsol": 2.53, "RPBE": 2.45, "optB86b-vdW": 2.51}, {"member": "V"}, {"member": "Co"}, {"member": "fcc Co"}, {"member": "Ni"}, {"member": "Cu", "r²SCAN": 1.61, "PBEsol": 1.72, "RPBE": 1.31, "optB86b-vdW": 1.55}, {"member": "Zr", "r²SCAN": 2.85, "PBEsol": 2.61, "RPBE": 2.58, "optB86b-vdW": 2.63}, {"member": "Nb", "r²SCAN": 2.95, "PBEsol": 3.02, "RPBE": 2.77, "optB86b-vdW": 2.97}, {"member": "Mo", "r²SCAN": 4.16, "PBEsol": 4.0, "RPBE": 3.71, "optB86b-vdW": 3.86}, {"member": "Ru", "r²SCAN": 4.55, "PBEsol": 4.84, "RPBE": 4.19, "optB86b-vdW": 4.62}, {"member": "Pd"}, {"member": "Ag", "r²SCAN": 1.33, "PBEsol": 1.55, "RPBE": 1.06, "optB86b-vdW": 1.47}, {"member": "Hf", "r²SCAN": 3.46, "PBEsol": 3.19, "RPBE": 3.08, "optB86b-vdW": 3.18}, {"member": "Ta", "r²SCAN": 3.48, "PBEsol": 3.54, "RPBE": 3.2, "optB86b-vdW": 3.45}, {"member": "W", "r²SCAN": 5.15, "PBEsol": 4.89, "RPBE": 4.6, "optB86b-vdW": 4.74}, {"member": "β-W", "r²SCAN": 6.18, "PBEsol": 6.0, "RPBE": 5.68, "optB86b-vdW": 5.83}, {"member": "Re", "r²SCAN": 4.39, "PBEsol": 4.69, "RPBE": 4.18, "optB86b-vdW": 4.51}, {"member": "Os", "r²SCAN": 5.83, "PBEsol": 6.08, "RPBE": 5.41, "optB86b-vdW": 5.79}, {"member": "Ir", "r²SCAN": 4.11, "PBEsol": 4.46, "RPBE": 3.72, "optB86b-vdW": 4.16}, {"member": "Pt"}, {"member": "Au", "r²SCAN": 0.88, "PBEsol": 1.27, "RPBE": 0.7, "optB86b-vdW": 1.12}]}, {"quantity": "the binding energy of the lowest pair of the guest and a vacancy, positive where they attract, in eV", "methods_and_checks": [{"for": ["Al", "Ti", "Cu", "Zr", "Nb", "Mo", "Ru", "Ag", "Hf", "Ta", "W", "β-W", "Re", "Os", "Ir", "Au"], "about": "Calculated in the DFT code at 0 K, at r²SCAN's structures, which began from a learned potential's search. The other methods are single points. In metals, solutes' activation energies by vacancies were on average 6% off the measured ones, and their differences 74%. That misses our mark for the differences."}, {"for": ["V", "Co", "fcc Co", "Ni", "Pd", "Pt"], "about": "The other methods are single points. In metals, solutes' activation energies by vacancies were on average 6% off the measured ones, and their differences 74%. That misses our mark for the differences."}], "members": [{"member": "Al", "r²SCAN": 0.14, "PBEsol": 0.08, "RPBE": 0.08, "optB86b-vdW": 0.03}, {"member": "Ti", "note": "Its own record lists a doubt.", "r²SCAN": 0.4, "PBEsol": 0.37, "RPBE": 0.37, "optB86b-vdW": 0.36}, {"member": "V"}, {"member": "Co"}, {"member": "fcc Co"}, {"member": "Ni"}, {"member": "Cu", "r²SCAN": 0.35, "PBEsol": 0.35, "RPBE": 0.32, "optB86b-vdW": 0.32}, {"member": "Zr", "r²SCAN": 0.21, "PBEsol": 0.2, "RPBE": 0.2, "optB86b-vdW": 0.19}, {"member": "Nb", "r²SCAN": 0.59, "PBEsol": 0.58, "RPBE": 0.56, "optB86b-vdW": 0.55}, {"member": "Mo", "r²SCAN": 0.34, "PBEsol": 0.28, "RPBE": 0.33, "optB86b-vdW": 0.28}, {"member": "Ru", "r²SCAN": 0.48, "PBEsol": 0.52, "RPBE": 0.5, "optB86b-vdW": 0.49}, {"member": "Pd"}, {"member": "Ag", "r²SCAN": 0.09, "PBEsol": 0.12, "RPBE": 0.09, "optB86b-vdW": 0.1}, {"member": "Hf", "r²SCAN": 0.2, "PBEsol": 0.18, "RPBE": 0.19, "optB86b-vdW": 0.16}, {"member": "Ta", "r²SCAN": 0.53, "PBEsol": 0.61, "RPBE": 0.52, "optB86b-vdW": 0.58}, {"member": "W", "r²SCAN": 0.31, "PBEsol": 0.27, "RPBE": 0.29, "optB86b-vdW": 0.24}, {"member": "β-W", "r²SCAN": 1.09, "PBEsol": 1.11, "RPBE": 1.11, "optB86b-vdW": 1.04}, {"member": "Re", "r²SCAN": 0.46, "PBEsol": 0.49, "RPBE": 0.49, "optB86b-vdW": 0.44}, {"member": "Os", "r²SCAN": 0.47, "PBEsol": 0.49, "RPBE": 0.47, "optB86b-vdW": 0.44}, {"member": "Ir", "r²SCAN": 0.02, "PBEsol": 0.0, "RPBE": 0.06, "optB86b-vdW": 0.01}, {"member": "Pt"}, {"member": "Au", "r²SCAN": 0.0, "PBEsol": 0.01, "RPBE": 0.01, "optB86b-vdW": 0.0}]}]}